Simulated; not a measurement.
{"formula": "Tl4Mn3InF12", "space_group": "Im-3m", "property": "electric field gradients and quadrupole couplings", "method": {"name": "r²SCAN+U (U = 1.7 eV on Mn)", "program": "dft", "known_error": "In our tests on 74 crystals, none a known magnet or with a U, 83 quadrupole couplings lay typically 10% from the measured ones, but small ones can be far off, and in four salts with nearly degenerate d orbitals Fe's Mössbauer splittings were mostly 1.6 to 3 times too large."}, "notes": ["The gradients are for atoms at rest. Vzz is the tensor's principal value of largest size. A coupling is the size of eQVzz/h, for the isotope's tabulated quadrupole moment Q (Stone, IAEA, INDC(NDS)-0833, 2021). A site's number counts its element's sites in the structure's order.", "Spin–orbit coupling is left out, which can move the gradients at and beside Tl and In. In our tests it moved some heavy elements' by next to nothing, and Bi's in Bi₂Se₃ by over half.", "We haven't compared a gradient at Tl with measurement, so the known error doesn't cover it.", "The gradients are those of the magnetic state, whose order, uneven filling of the orbitals or slight distortion can give a site a gradient or an asymmetry that the structure's symmetry forbids. Where it makes a site's atoms differ, the largest is given. An NQR line leaves out the hyperfine field of that order, which would split it.", "The remaining notes are on the crystal's structure and ground state.", "In our tests on five chlorides and bromides, the gap in r²SCAN with a U was up to 1.5 eV too narrow. We have tested no fluoride, whose gap may be several eV too narrow.", "r²SCAN+U can choose the wrong magnetic order, or give one to a crystal that really has none."], "caution": "The crystal's structure or ground state is in some doubt; see the notes after the results.", "values": {"sites": {"Tl": {"Vzz_1e21_V_per_m2": -4.19, "asymmetry": 0.0}, "Mn": {"Vzz_1e21_V_per_m2": -1.76, "asymmetry": 0.0, "Vzz_axis": "along ⟨100⟩ (towards a neighbouring F)", "isotope": "55Mn", "quadrupole_coupling_size_MHz": 14.0, "highest_NQR_line_MHz": 4.21}, "In": {"Vzz_1e21_V_per_m2": 0.0}, "F1": {"Vzz_1e21_V_per_m2": 5.65, "asymmetry": 0.0}, "F2": {"Vzz_1e21_V_per_m2": 7.02, "asymmetry": 0.0}}}, "structure": {"cell": {"a": 8.607}, "sites": [["Tl", "8c", 0.25, 0.25, 0.25], ["Mn", "6b", 0, 0.5, 0.5], ["In", "2a", 0, 0, 0], ["F", "12d", 0.25, 0, 0.5], ["F", "12e", 0.2598, 0, 0]], "relaxed_in": "r²SCAN+U (U = 1.7 eV on Mn)", "starting_structure": "a calculated one from the Alexandria database"}, "ground_state": {"method": "r²SCAN+U", "program": "dft", "energy_above_hull_meV_per_atom": 61, "magnetic_order": "antiferromagnetic"}, "notes_on_the_results": {"notes": ["Among the atoms of Mn, Vzz lies along 3 different directions.", "By Löwdin's projections, Mn's d orbitals hold 5.19 electrons, and dxy + dx²−y² − (dxz + dyz)/2 − dz² is 0.00, with z along the axis of Vzz. These counts move charge from anions to cations, so they compare only between sites with like neighbours, and to about 0.03 electron. A positive imbalance makes Vzz more positive, but uneven p orbitals, which aren't counted, often outweigh it.", "The remaining notes are on the crystal's structure and ground state.", "The electrons with a U may settle in several states, and this is the lowest that a search found in this cell.", "The ground state's band edges weren't searched for again with spin–orbit coupling, so its gap with that may be too wide."]}, "run_times": {"this_property": ["r²SCAN+U single point with electric field gradients (40 atoms, 54 k-points, spin-polarised): 30 s on 16 vCPUs (Intel Xeon).", "r²SCAN+U single point (40 atoms, 54 k-points, spin-polarised): 19 s on 16 vCPUs (Intel Xeon).", "Together these used 13 vCPU-minutes."]}}